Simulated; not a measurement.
{"formula": "AgV2O6", "space_group": "C2/c", "property": "orbital make-up of the electronic states", "method": {"name": "r²SCAN, with Löwdin's projections of the states", "program": "our DFT code", "known_error": "In our tests on 61 crystals, our DFT code and VASP agreed within 0.05 eV on a centre and 1 point on a share nine times in ten, but another choice of orbitals often changes a share by 10 to 60% of itself, and typically moves a centre by 0.1 eV, or by 0.3 for an early metal's d and 0.7 for a metal's p."}, "notes": ["Our DFT code projects the states on free atoms' orbitals, made orthogonal by Löwdin's method, and our own script averages over energy, so counts and shares are approximate.", "A shell's centre is the mean energy of the middle 80% of its filled states, over all its element's atoms, and its marks are the means around their 10% and 90% points. Its count includes its share of the bonds, so a formally empty shell has one too.", "What a shell has below the lowest energy that is counted, as in the 2s bands of N, O and F, is left out, so its count can be short.", "Energies are from the valence-band top, and states are counted down to −12 eV. A shell may have gaps between its marks, so its centre is a mean and needn't be a level. Weight in a distant band can pull a mark far out, and the centre too.", "The shares of the highest filled and the lowest empty state are means over any states that are degenerate with them. Those within 0.3 eV can differ, since a flatter band nearby can outweigh that state.", "The rest of the states lies in shells that aren't named, such as most elements' outer s, or in no orbital, as between the atoms. Most metals' empty p shells aren't projected on, so their neighbours' counts and shares take in part of that weight.", "The remaining notes are on the crystal's structure and ground state.", "r²SCAN can choose the wrong magnetic order, or give one to a crystal that really has none."], "caution": "The crystal's structure or ground state is in some doubt; see the notes after the results.", "structure": {"cell": {"a": 10.997, "b": 9.182, "c": 5.803, "beta": 113.76}, "sites": [["Ag", "4e", 0, 0.1055, 0.25], ["V", "8f", 0.212, 0.4111, 0.2328], ["O", "8f", 0.1191, 0.0839, 0.6338], ["O", "8f", 0.1525, 0.4936, 0.9319], ["O", "8f", 0.1607, 0.2426, 0.2067]], "relaxed_in": "r²SCAN", "starting_structure": "a calculated one from the Alexandria database"}, "values": {"filled_shells": {"Ag 4d": {"electrons_per_atom": 9.3, "centre_eV": -2.79, "lower_mark_eV": -4.9, "upper_mark_eV": -0.6}, "V 3d": {"electrons_per_atom": 2.9, "centre_eV": -3.75, "lower_mark_eV": -4.9, "upper_mark_eV": -1.6}, "O 2p": {"electrons_per_atom": 4.8, "centre_eV": -2.88, "lower_mark_eV": -4.8, "upper_mark_eV": -0.9}}, "shares_within_0.3_eV_of_the_valence_band_top_percent": {"O 2p": 50, "Ag 4d": 37, "V 3d": 9, "the rest": 4}, "shares_within_0.3_eV_of_the_conduction_band_bottom_percent": {"Ag 4d": 43, "O 2p": 37, "V 3d": 15, "the rest": 5}, "shares_of_the_highest_filled_state_percent": {"O 2p": 54, "Ag 4d": 36, "V 3d": 7, "the rest": 3}, "shares_of_the_lowest_empty_state_percent": {"Ag 4d": 43, "O 2p": 32, "V 3d": 19, "the rest": 6}}, "ground_state": {"method": "r²SCAN", "program": "our DFT code", "energy_above_hull_meV_per_atom": 59, "magnetic_order": "antiferromagnetic"}, "notes_on_the_results": {"notes": ["The remaining notes are on the crystal's structure and ground state.", "Another structure of this formula, one built by analogy with a form of CuV₂O₆, in space group P-1, lies 42 meV per atom below the crystal.", "Without a U, the gap in r²SCAN of a compound with moments on an open d shell can be several times too narrow."]}, "run_times": {"this_property": ["Our DFT code, r²SCAN single point with density of states (18 atoms, 150 k-points, 704-point k-mesh for the density of states, spin-polarised): 2.5 min on 16 vCPUs (AMD EPYC)."]}}